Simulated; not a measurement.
{"formula": "LuMnO3", "space_group": "P6_3cm", "property": "the elastic constants, and the bulk, shear and Young's moduli, in a hybrid", "method": {"name": "small strains in a hybrid, starting from the crystal as relaxed in r²SCAN0", "program": "dft", "run_in": "r²SCAN0", "as_run": ["The DFT code strained the relaxed crystal in r²SCAN0. Its stresses aren't corrected for its coarse k-mesh, since we make no such correction for a magnetic insulator."], "in_general": "The crystal is strained slightly along each independent direction, in the hybrid that relaxed it and its own magnetic order. Each cell's atoms are relaxed on a coarse k-mesh, and r²SCAN's change of stress on a fine one corrects for that, except in a magnetic or correlated insulator, or where a strain nearly closes r²SCAN's gap. The moduli are Hill's means at 0 K. The DFT code relaxes the crystal and each strained cell's atoms, and gives the stresses. Our own scripts combine them and fit the constants."}, "notes": ["The DFT code strained the relaxed crystal in r²SCAN0. Its stresses aren't corrected for its coarse k-mesh, since we make no such correction for a magnetic insulator."], "structure": {"cell": {"a": 6.01, "c": 11.32}, "sites": [["Lu", "2a", 0, 0, 0], ["Lu", "4b", "1/3", "2/3", 0.0452], ["Mn", "6c", 0.3336, 0, 0.2757], ["O", "2a", 0, 0, 0.301], ["O", "4b", "1/3", "2/3", 0.2547], ["O", "6c", 0.3048, 0, 0.112], ["O", "6c", 0.3616, 0, 0.4391]], "relaxed_in": "r²SCAN0", "starting_structure": "a measured one from the Crystallography Open Database"}, "values": {"bulk_modulus_in_GPa": 188, "shear_modulus_in_GPa": 88, "Young's_modulus_in_GPa": 229}, "notes_on_the_results": {"notes": ["Elastic constants in GPa (atoms relaxed under strains of about 1%, x along a and y in the plane of a and b, averaged over magnetic domains): C₁₁ = 259, C₁₂ = 132, C₁₃ = 139, C₃₃ = 383, C₄₄ = 116.", "A polycrystal, by Hill's mean: bulk modulus 188 GPa, shear modulus 88.1 GPa, Young's modulus 229 GPa, Poisson's ratio 0.30."], "on_the_method": {"caveats": ["Its ground state is ferrimagnetic by opposed spins, unequal in size or number, on sites that are all alike in the starting structure."]}}, "run_times": {"this_calculation": ["r²SCAN0 relaxation in a fixed cell for the elastic constants, 7 runs (30 atoms, 18 k-points, spin-polarised): from 2.2 min (3 steps) to 3.8 min (6 steps) on 32 vCPUs, summing to 20 min."]}}